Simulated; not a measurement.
{"formula": "C", "space_group": "Fd-3m", "property": "phonon-limited carrier mobility", "of": {"carriers": "holes"}, "method": {"name": "Iterated Boltzmann equation with all phonons and electron–phonon matrix elements in PBEsol at the structure given, dipoles and quadrupoles included, on bands that our own script fitted to HSE06's, with spin–orbit coupling in the bands but not in the permittivities", "program": "ABINIT 10.8.3, and our DFT code for HSE06's bands", "known_error": "It leaves out defects, dopants and two-phonon scattering, and in our tests on ten mobilities it gave 0.7 to 3.2 times the measured value, and typically 1.7 times."}, "notes": ["The remaining notes are on the crystal's structure and ground state.", "A real form can lie above another if it is made at high pressure or temperature. DFT can also misrank two forms, as r²SCAN puts rutile above anatase, and hcp Co above bcc.", "The gap in r²SCAN is typically 20 to 30% too narrow, by our tests."], "caution": "The crystal's structure or ground state is in some doubt; see the notes after the results.", "structure": {"origin_choice": 2, "cell": {"a": 3.56}, "sites": [["C", "8a", 0.125, 0.125, 0.125]], "relaxed_in": "r²SCAN", "starting_structure": "a measured one from the Crystallography Open Database"}, "values": {"drift_mobility_300K_cm2_per_V_s": 2500, "weighted_mobility_300K_cm2_per_V_s": 3100, "diffusion_coefficient_300K_cm2_per_s": 65, "momentum_relaxation_time_300K_fs": 720, "acoustic_branches_share_of_resistance_to_nearest_5_percent": 80, "conductivity_mass_300K_in_electron_masses": 0.51, "density_of_states_mass_of_all_valleys_300K_in_electron_masses": 1.2, "effective_density_of_states_300K_1e19_per_cm3": 3.1, "modelled_seebeck_coefficient_at_1e18_per_cm3_300K_microvolt_per_K": 480, "modelled_highest_power_factor_300K_microwatt_per_cm_K2": 420, "electronic_permittivity": 5.3, "static_permittivity": 5.3}, "measured": ["The measured hole mass is 0.667 mₑ, for the heavy holes, averaged over directions, by cyclotron resonance (quoted by Peterson et al., arXiv:2003.08007, 2020).", "The measured static permittivity is about 5.7 (quoted by Cardona, arXiv:cond-mat/0109450, 2001).", "The measured electronic permittivity is 5.7, at 300 K (quoted by Skelton et al., arXiv:2005.00277, 2020).", "A static permittivity can change greatly with temperature where a phonon is soft."], "ground_state": {"method": "r²SCAN", "program": "our DFT code", "energy_above_hull_meV_per_atom": 113, "magnetic_order": "none"}, "notes_on_the_results": {"notes": ["The holes lie in one valley at Γ. The band nearest the gap holds 79% of the holes, and the next bands hold the rest.", "The permittivities are PBEsol's, with its gap widened by 1.25 eV, as much as HSE06 widens it between PBEsol's edges. The atoms' motion adds next to nothing to the permittivity, so the optical phonons set up almost no electric field.", "The Seebeck coefficient and the power factor are from a model with these carriers alone, in which the conductivity is a power of the energy, fitted to the Boltzmann equation's solution. The power factor is the highest within the doping that the model covers, at about 5 × 10¹⁹ per cm³. The model leaves out scattering by dopants, screening by their carriers, and phonon drag. In our tests on 19 samples of seven crystals, within the doping that it covers, it gave 0.3 to 1.4 times the measured Seebeck coefficients, and typically 0.8 times. It gave 1.2 to 6 times four measured power factors. Whether a crystal with so wide a gap can be doped that far isn't calculated. With a third as many wavevectors the power factor is 11% higher. On that mesh the mobility changes the other way, so the difference comes from the model's fitted exponent or the density-of-states mass.", "With PBEsol's own bands (conductivity mass 0.54 mₑ) and electronic permittivity (5.8), the mobility would be about 0.83 times as high. With a third as many wavevectors for the carriers, the mobility is 4% lower.", "The remaining notes are on the crystal's structure and ground state.", "Another structure of this formula, a measured one (COD 1200018) in space group R-3m, whose strongest bonds, judged by their lengths, form layers, lies 113 meV per atom below the crystal."]}, "run_times": {"this_property": ["ABINIT, PBEsol search for band valleys with its ground state (2 atoms, bands with spin–orbit coupling): 47 s on 32 vCPUs (Intel Xeon).", "ABINIT, PBEsol DFPT electron–phonon coupling with its ground state and iterative Boltzmann mobilities (2 atoms, 6×6×6 q-mesh, k-meshes up to 72×72×72 near the band edge, bands with spin–orbit coupling): 11 min on 32 vCPUs (AMD EPYC)."]}}